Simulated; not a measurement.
{"formula": "Ti2VO3(PO4)", "space_group": "P1", "property": "electric field gradients and quadrupole couplings", "method": {"name": "r²SCAN+U (U = 1.4 eV on Ti and 1 eV on V)", "program": "dft", "known_error": "In our tests on 74 crystals, none a known magnet or with a U, 83 quadrupole couplings lay typically 10% from the measured ones, but small ones can be far off, and in four salts with nearly degenerate d orbitals Fe's Mössbauer splittings were mostly 1.6 to 3 times too large."}, "notes": ["The gradients are for atoms at rest. Vzz is the tensor's principal value of largest size. A coupling is the size of eQVzz/h, for the isotope's tabulated quadrupole moment Q (Stone, IAEA, INDC(NDS)-0833, 2021). A site's number counts its element's sites in the structure's order.", "The gradients are those of the magnetic state, whose order, uneven filling of the orbitals or slight distortion can give a site a gradient or an asymmetry that the structure's symmetry forbids. Where it makes a site's atoms differ, the largest is given. An NQR line leaves out the hyperfine field of that order, which would split it.", "The remaining notes are on the crystal's structure and ground state.", "In our tests on oxides, the gap in r²SCAN with a U missed measured ones by 0.5 eV on average, and was about as often too wide as too narrow.", "r²SCAN+U can choose the wrong magnetic order, or give one to a crystal that really has none.", "With a U, an order of the d orbitals can distort a crystal far more than it really does."], "caution": "Some of these results are doubtful; see the notes after them.", "values": {"sites": {"Ti1": {"Vzz_1e21_V_per_m2": 4.84, "asymmetry": 0.94, "isotope": "49Ti", "quadrupole_coupling_size_MHz": 28.9, "highest_NQR_line_MHz": 5.61}, "Ti2": {"Vzz_1e21_V_per_m2": 2.6, "asymmetry": 0.26, "isotope": "49Ti", "quadrupole_coupling_size_MHz": 15.5, "highest_NQR_line_MHz": 3.3}, "V": {"Vzz_1e21_V_per_m2": -3.87, "asymmetry": 0.69, "Vzz_axis": "towards a neighbouring O", "isotope": "51V", "quadrupole_coupling_size_MHz": 4.87, "highest_NQR_line_MHz": 0.991}, "P": {"Vzz_1e21_V_per_m2": 2.03, "asymmetry": 0.87}, "O1": {"Vzz_1e21_V_per_m2": 9.03, "asymmetry": 0.1, "isotope": "17O", "quadrupole_coupling_size_MHz": 5.59, "highest_NQR_line_MHz": 1.67}, "O2": {"Vzz_1e21_V_per_m2": -1.59, "asymmetry": 0.13, "isotope": "17O", "quadrupole_coupling_size_MHz": 0.983, "highest_NQR_line_MHz": 0.294}, "O3": {"Vzz_1e21_V_per_m2": -1.34, "asymmetry": 0.87, "isotope": "17O", "quadrupole_coupling_size_MHz": 0.828, "highest_NQR_line_MHz": 0.224}, "O4": {"Vzz_1e21_V_per_m2": 9.27, "asymmetry": 0.52, "isotope": "17O", "quadrupole_coupling_size_MHz": 5.74, "highest_NQR_line_MHz": 1.64}, "O5": {"Vzz_1e21_V_per_m2": -2.68, "asymmetry": 0.23, "isotope": "17O", "quadrupole_coupling_size_MHz": 1.66, "highest_NQR_line_MHz": 0.493}, "O6": {"Vzz_1e21_V_per_m2": 9.05, "asymmetry": 0.5, "isotope": "17O", "quadrupole_coupling_size_MHz": 5.6, "highest_NQR_line_MHz": 1.61}, "O7": {"Vzz_1e21_V_per_m2": 9.46, "asymmetry": 0.05, "isotope": "17O", "quadrupole_coupling_size_MHz": 5.86, "highest_NQR_line_MHz": 1.76}}}, "structure": {"cell": {"a": 4.878, "b": 5.327, "c": 5.385, "alpha": 106.62, "beta": 97.4, "gamma": 97.36}, "sites": [["Ti", "1a", 0, 0, 0], ["Ti", "1a", 0.392, 0.568, 0.9552], ["V", "1a", 0.4057, 0.9381, 0.572], ["P", "1a", 0.8146, 0.476, 0.4774], ["O", "1a", 0.0729, 0.675, 0.6699], ["O", "1a", 0.2, 0.8309, 0.1857], ["O", "1a", 0.214, 0.2047, 0.8417], ["O", "1a", 0.6297, 0.6276, 0.3385], ["O", "1a", 0.6302, 0.8616, 0.8862], ["O", "1a", 0.6463, 0.3296, 0.6298], ["O", "1a", 0.9483, 0.289, 0.2767]], "relaxed_in": "r²SCAN+U (U = 1.4 eV on Ti and 1 eV on V)", "starting_structure": "a calculated one from the Open Quantum Materials Database"}, "ground_state": {"method": "r²SCAN+U", "program": "dft", "energy_above_hull_meV_per_atom": 57, "magnetic_order": "antiferromagnetic"}, "notes_on_the_results": {"notes": ["By Löwdin's projections, V's d orbitals hold 3.49 electrons, and dxy + dx²−y² − (dxz + dyz)/2 − dz² is −0.01, with z along the axis of Vzz. These counts move charge from anions to cations, so they compare only between sites with like neighbours, and to about 0.03 electron. A positive imbalance makes Vzz more positive, but uneven p orbitals, which aren't counted, often outweigh it.", "Where the asymmetry is near 1, Vzz's sign and axis say little.", "The remaining notes are on the crystal's structure and ground state.", "The crystal's relaxation began in space group Cm with 11 atoms in the primitive cell, and didn't keep that symmetry.", "The electrons with a U may settle in several states, and this is the lowest that a search found in this cell."]}, "run_times": {"this_property": ["r²SCAN+U single point with electric field gradients (22 atoms, 168 k-points, spin-polarised): 95 s on 16 vCPUs (AMD EPYC).", "r²SCAN+U single point (22 atoms, 168 k-points, spin-polarised): 1.7 min on 16 vCPUs (AMD EPYC).", "Together these used 52 vCPU-minutes."]}}